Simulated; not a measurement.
{"formula": "Ca2Hf7O16", "space_group": "R-3", "property": "a calculation that gave no result", "of": {"calculation": "a search for hops in a learned potential", "settings": {"ion": "O", "by": "interstitial"}}, "method": {"name": "a search for hops in a learned potential, for the crystal as relaxed in r²SCAN", "program": "UPET 0.3.1, and the DFT code"}, "notes": ["The remaining notes are on the crystal's structure and ground state.", "The gap in r²SCAN is typically 20 to 30% too narrow, by our tests."], "structure": {"cell": {"a": 6.327, "c": 26.355}, "sites": [["Ca", "6c", 0, 0, 0.3333], ["Hf", "3a", 0, 0, 0], ["Hf", "18f", 0.0016, 0.3725, 0.8859], ["O", "6c", 0, 0, 0.238], ["O", "6c", 0, 0, 0.4263], ["O", "18f", 0.0076, 0.2882, 0.9596], ["O", "18f", 0.0135, 0.2876, 0.1361]], "relaxed_in": "r²SCAN", "starting_structure": "a calculated one from the Materials Project"}, "ground_state": {"method": "r²SCAN", "program": "dft", "energy_above_hull_meV_per_atom": 3, "magnetic_order": "none"}, "notes_on_the_results": {"notes": ["No barrier is given for interstitial O, since the search in the learned potential failed to reach the saddle of a hop that may decide the barrier, and a second search, in PET-OMat, gave no sound path either. So DFT had no sound path to calculate. The search ran in the learned potential PET-MAD, in a supercell of 100 atoms that repeats every 11.4 Å, with the crystal's lattice held. The interstitial and its saddles were then relaxed again in a cell of 200 atoms (12.7 Å), whose energies are given. The potential has no notion of charge. The interstitial can rest in several forms. Form A is at (0.67, 0.33, 0.25), with 4 Hf at 2.15 Å and 6 O at 2.46 to 2.49 Å. Form B, which is 0.36 eV higher, is at (0.33, 0.67, 0.17), with 6 Hf at 2.32 Å and 8 O at 2.32 to 2.49 Å. Energies are counted from the interstitial's lowest form. The interstitial's lowest hop is one from form A to form B, in which 2 atoms move together, by 2.37 and 2.26 Å, with its saddle at 1.38 eV. Of 21 candidate hops, 1 was followed to a saddle. As the potential relaxes them, without DFT, the hops that it followed to a saddle cross the crystal in the ab plane at 1.38 eV, which is at best an upper limit. That figure doesn't count as a value. Halfway along, and roughly relaxed by the potential in the smaller cell, one hop whose saddle wasn't reached lies at 1.30 eV. The search broke down there, so that is no result. Its band had its highest image at 9.32 eV when given up, which is no result either. The search was then repeated with PET-OMat as the potential. As the potential relaxes them, without DFT, the hops that it followed to a saddle cross the crystal in the ab plane at 1.25 eV, which is at best an upper limit. That figure doesn't count as a value. Halfway along, and roughly relaxed by the potential in the smaller cell, one hop whose saddle wasn't reached lies at 1.86 eV. The search broke down there, so that is no result. Its band had its highest image at 22.38 eV when given up, which is no result either. Every barrier, place, length and energy here, but the perfect crystal's, comes from structures that the learned potential relaxed and DFT didn't. Fixed settings of the search for hops, unless a run says otherwise: BFGS relaxes the defect's forms to 0.015 eV/Å or for 150 steps, whichever comes first. Each hop is first relaxed halfway along, in up to 5 of the roomiest ways past the atoms in between. Only hops that may bear on a barrier, and a few more, get a band, by one of those ways. Another way gets one only if its middle lies below that band's top, so a lower way can be missed. A band starts with 5 to 9 images between its ends, and has springs of 1 eV/Å² and the improved tangent. FIRE moves it to 0.3 eV/Å or for 25 steps, and then, with its top image climbing and looser limits for the others, to 0.04 eV/Å or for 80 steps. A band that passes a resting place is split there. A top image that hasn't settled is then moved on its own, by BFGS. A hop is given up if its ends relax to other places, if over 0.12 eV/Å is left on its top image, or if an atom jumps over 2.2 Å between images. In a larger cell BFGS relaxes each form and saddle to 0.01 eV/Å or for 110 steps, with a saddle kept from moving along its band. Any band still running 120 minutes into the search is stopped, and so is any relaxation at 180 minutes. Within one search, any second potential only recalculates the energies, with no atom moved, and its figures aren't given here."]}, "run_times": {"this_calculation": ["The learned potential PET-MAD, relaxations and nudged elastic bands for an interstitial's hops, then single points of the smaller cell in PET-OMat (101 atoms, at least 1 path, minima and saddles relaxed again with 201 atoms): 2.0 h on 16 vCPUs (AMD EPYC).", "The learned potential PET-OMat, relaxations and nudged elastic bands for an interstitial's hops, then single points of the smaller cell in PET-MAD (101 atoms, at least 1 path, minima and saddles relaxed again with 201 atoms): 2.0 h on 16 vCPUs (AMD EPYC).", "Together these used 65 vCPU-hours."]}}